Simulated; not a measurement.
{"formula": "ZrOS", "space_group": "P2_13", "property": "point defect", "of": {"defect": "interstitial H"}, "method": {"name": "HSE06 supercell at one k-point, with the atoms held where r²SCAN left them after a search in PBEsol, and corrected for its size", "program": "VASP 6.6.1, with our DFT code for the band gap and the permittivities, and pydefect 0.10.1 for the correction", "known_error": "Hydrogen's levels were 0.09 eV from measured ones on average in eight semiconductors, though in wide gaps it came out deep where a shallow state is also seen."}, "notes": ["Charges from +1 to −1 were calculated, in a supercell of 48 atoms whose images lie 9.9 Å apart. There, at one mean-value k-point, away from Γ, VASP relaxed eleven defect structures with PBEsol, and then, with r²SCAN, the best at each charge that the defect held. A relaxation stops, often at its first step in the second functional, once it is predicted to gain under 4 meV more in the first or 8 meV in the second, and that gain is counted. One that runs out of steps may have up to 50 meV left. The size correction (after Kumagai and Oba) uses a static permittivity of 16.9.", "Only its likeliest places were calculated, so a lower one may have been missed. Only the nearest neighbours are listed, so longer bonds may be left out.", "The remaining notes are on the crystal's structure and ground state.", "The gap in r²SCAN is typically 20 to 30% too narrow, by our tests."], "caution": "Some of these results are doubtful; see the notes after them.", "values": {"host_band_gap_eV": 3.54, "stable_charges": [1, -1], "transition_levels": [{"charges": "+1/-1", "above_valence_band_eV": 2.85, "below_conduction_band_eV": 0.69}]}, "structure": {"cell": {"a": 5.723}, "sites": [["Zr", "4a", 0.3213, 0.3213, 0.3213], ["O", "4a", 0.905, 0.905, 0.905], ["S", "4a", 0.5821, 0.5821, 0.5821]], "relaxed_in": "r²SCAN", "starting_structure": "a measured one from the Crystallography Open Database"}, "ground_state": {"method": "r²SCAN", "program": "our DFT code", "energy_above_hull_meV_per_atom": 0, "magnetic_order": "none"}, "notes_on_the_results": {"notes": ["VASP then ran HSE06 on four of the defect's structures and on the perfect cell, with the atoms held. Those are the states that were stable in r²SCAN or might become so, and the hybrid hasn't tested any other charge. The valence-band top is the perfect cell's highest level, moved by r²SCAN's step from its k-point to the true top, and the gap of 3.5 eV is HSE06's by our DFT code.", "As the Fermi level rises through the gap, the defect's charge goes from +1 to −1. (+1/−1) lies 2.85 eV above the valence-band top and 0.69 eV below the conduction-band bottom. It takes more than one electron at once (negative U), and there the charge 0 lies 0.53 eV higher.", "Counting from the valence-band top, the study from r²SCAN's energies, in the same gap, has (+1/−1) at 2.76 eV.", "At a charge of +1, it has 1 O at 1.01 Å. At a charge of −1, it has 2 Zr at 1.85 to 1.94 Å, 1 O at 2.04 Å and 1 S at 2.11 Å.", "HSE06 often makes so wide a gap too narrow, by a few tenths of an eV or, in the widest, by over 2 eV, so levels may lie further from one edge or both than is given, and one just inside the true gap may be missed.", "The remaining notes are on the crystal's structure and ground state.", "An estimate puts this formula's other structure higher. It rests on a stored DFT result in our DFT code's r²SCAN+rVV10, shifted by a fit to the scale of our DFT code's r²SCAN. Only the shift depends on a structure that a learned potential relaxed."]}, "run_times": {"this_property": ["Our DFT code, r²SCAN single point (12 atoms, 54 k-points): 7 s on 4 vCPUs (AMD EPYC).", "Our DFT code, HSE06 single point with band energies (12 atoms, 54 k-points, bands at 3 k-points): 35 s on 16 vCPUs (AMD EPYC).", "Our DFT code, r²SCAN single point with band energies (12 atoms, 5×5×5 k-mesh, bands at 4 k-points): 8 s on 4 vCPUs (AMD EPYC).", "Our DFT code, r²SCAN DFPT Γ-point phonons, permittivity and Born charges with their ground state (12 atoms, 54 k-points, further k-points of its own for the field's response): 15 s on 16 vCPUs (AMD EPYC).", "pydefect, finite-size charge corrections, 16 runs: 2 to 3 s each on 4 vCPUs (Intel Xeon), summing to 36 s.", "Its runs, timed or not, include those on the perfect crystal, and the semilocal search for the defect's structures."]}}